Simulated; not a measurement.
{"formula": "Ba3Mg20In14", "space_group": "Pm-3m", "property": "relaxed structure and formation energy", "method": {"name": "r²SCAN", "program": "dft", "known_error": "On alloys and other crystals with few anions or none in our tests, it missed measured formation enthalpies by 0.05 eV per atom and volumes by 1.5% on average. Its competing phases and elements may have used any of our builds. Put on one zero, their energies agreed within 0.13 meV per atom in nine of ten, but about one magnetic run in fifty ended in another state."}, "notes": ["A learned potential took the relaxation's first steps, and DFT finished it. No distortion of lower symmetry was looked for, except any that an order of spins or orbitals brings, so the crystal may be unstable against one.", "The hull is built from a list of measured and predicted phases of these elements, in the same method. Most of those were relaxed by a learned potential and then loosely by DFT, which in a few left the potential's cell as it was.", "The states at the Fermi level are averaged over about 0.1 eV.", "A label such as Mg1 counts that element's sites, in the structure's order.", "The formation energy is relative to bcc Ba, hcp Mg and tetragonal In.", "Our list of phases has no other structure of this formula, so none was compared."], "structure": {"cell": {"a": 9.762}, "sites": [["Ba", "3c", 0, 0.5, 0.5], ["Mg", "8g", 0.3244, 0.3244, 0.3244], ["Mg", "12i", 0, 0.2327, 0.2327], ["In", "1a", 0, 0, 0], ["In", "1b", 0.5, 0.5, 0.5], ["In", "12j", 0.5, 0.1512, 0.1512]], "relaxed_in": "r²SCAN", "before_relaxation": {"source": "a guess, made by putting other elements into another crystal's structure, and relaxing or resizing it with learned potentials", "space_group": "Pm-3m", "cell": {"a": 9.756}, "sites": [["Ba", "3c", 0, 0.5, 0.5], ["Mg", "8g", 0.3263, 0.3263, 0.3263], ["Mg", "12i", 0, 0.2317, 0.2317], ["In", "1a", 0, 0, 0], ["In", "1b", 0.5, 0.5, 0.5], ["In", "12j", 0.5, 0.1511, 0.1511]]}}, "values": {"formation_energy_eV_per_atom": -0.278, "energy_above_hull_meV_per_atom": 0, "cohesive_energy_eV_per_atom": 2.28, "band_gap_eV": 0.0, "states_at_fermi_level_per_eV_per_atom": 0.38, "unenhanced_sommerfeld_coefficient_mJ_per_K2_per_mol_of_atoms": 0.89, "density_g_per_cm3": 4.47, "volume_Å3_per_atom": 25.14, "magnetic_order": "none", "dimensions_of_bonding": 3, "is_polar": false, "nearest_neighbours_Å": {"Mg–In": 2.94, "Ba–Mg": 3.69}, "neighbours": {"Ba": "12 Mg (4 at 3.69 and 8 at 3.99 Å) and 8 In at 3.71 Å", "Mg1": "4 In (3 at 2.94 and 1 at 2.97 Å), 6 Mg (3 at 3.41 and 3 at 3.43 Å) and 3 Ba at 3.99 Å", "Mg2": "5 In (4 at 3.10 and 1 at 3.21 Å), 6 Mg (4 at 3.21 and 2 at 3.41 Å) and 1 Ba at 3.69 Å", "In1": "12 Mg at 3.21 Å [cuboctahedron]", "In2": "8 Mg at 2.97 Å [cube]", "In3": "6 Mg (2 at 2.94 and 4 at 3.10 Å), 2 In at 2.95 Å and 2 Ba at 3.71 Å"}, "lowest_mixture_of_other_formulas": [{"formula": "Mg3In", "space_group": "R-3m", "share_of_atoms": 0.432, "formation_energy_eV_per_atom": -0.112, "structure_is_from": "the Materials Project"}, {"formula": "BaMg6In4", "space_group": "P-6m2", "share_of_atoms": 0.297, "formation_energy_eV_per_atom": -0.273, "structure_is_from": "Alexandria"}, {"formula": "BaMgIn3", "space_group": "I-4m2", "share_of_atoms": 0.27, "formation_energy_eV_per_atom": -0.5, "structure_is_from": "the Materials Project"}], "energy_above_that_mixture_meV_per_atom": -14}, "notes_on_the_results": {"notes": ["The relaxed crystal is itself among the listed phases, one built by analogy with a form of K₃Mg₂₀In₁₄.", "No moments survive from a start with parallel spins."]}, "run_times": {"relaxation_and_ground_state": ["The learned potential PET-MAD, first guess at the structure, which DFT may not use (37 atoms): 13 s on 4 vCPUs (Intel Xeon).", "r²SCAN single point, 4 runs (37 atoms): from 7 s (54 k-points, light settings) to 21 s (54 k-points, spin-polarised, light settings) on 16 vCPUs (Intel Xeon), summing to 62 s.", "r²SCAN relaxation (37 atoms, 54 k-points, 4 steps): 28 s on 16 vCPUs (Intel Xeon).", "r²SCAN single point with band energies (37 atoms, 54 k-points, bands at 19 k-points): 15 s on 16 vCPUs (Intel Xeon).", "Together these used 29 vCPU-minutes."]}}